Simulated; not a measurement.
{"formula": "Ca2CoB10", "space_group": "Pbam", "property": "orbital make-up of the electronic states", "method": {"name": "r²SCAN, with Löwdin's projections of the states", "program": "our DFT code", "known_error": "In our tests on 61 crystals, our DFT code and VASP agreed within 0.05 eV on a centre and 1 point on a share nine times in ten, but another choice of orbitals often changes a share by 10 to 60% of itself, and typically moves a centre by 0.1 eV, or by 0.3 for an early metal's d and 0.7 for a metal's p."}, "notes": ["Our DFT code projects the states on free atoms' orbitals, made orthogonal by Löwdin's method, and our own script averages over energy, so counts and shares are approximate.", "A shell's centre is the mean energy of the middle 80% of its filled states, over all its element's atoms, and its marks are the means around their 10% and 90% points. Its count includes its share of the bonds, so a formally empty shell has one too.", "Energies are from the Fermi level, and states are counted down to −12 eV, or −17 for B 2p. A shell may have gaps between its marks, so its centre is a mean and needn't be a level. Weight in a distant band can pull a mark far out, and the centre too.", "Densities of states are of both spins, and are converged to about 5%, except beside narrow peaks and in dips. Those at the Fermi level are averaged over about 0.1 eV, so beside a steep edge they take in its tail.", "The rest of the states lies in shells that aren't named, such as most elements' outer s, or in no orbital, as between the atoms. Most metals' empty p shells aren't projected on, so their neighbours' counts and shares take in part of that weight.", "The empty d shell of Ca is projected on for the shares, and not for the counts.", "The d shell of Ca is wide enough to take in part of the neighbours' states, so its weight at the Fermi level can be too high.", "The remaining notes are on the crystal's structure and ground state.", "r²SCAN puts the magnetic metals Cr, Fe and Co too low in energy beside many of their compounds, so one that has been made can seem unstable, most of all where that element is among its competing phases.", "r²SCAN can give a metal moments that are too large, or that the real one lacks, and can choose the wrong order."], "caution": "Some of these results are doubtful; see the notes after them.", "structure": {"cell": {"a": 5.59, "b": 11.144, "c": 4.176}, "sites": [["Ca", "4g", 0.1896, 0.3628, 0], ["Co", "2b", 0, 0, 0.5], ["B", "4h", 0.0245, 0.1853, 0.5], ["B", "4h", 0.1289, 0.541, 0.5], ["B", "4h", 0.1661, 0.6982, 0.5], ["B", "8i", 0.1963, 0.1123, 0.2023]], "relaxed_in": "r²SCAN", "starting_structure": "a calculated one from the Alexandria database"}, "values": {"filled_shells": {"Co 3d": {"electrons_per_atom": 7.6, "centre_eV": -2.76, "lower_mark_eV": -4.9, "upper_mark_eV": -1.4}, "B 2p": {"electrons_per_atom": 2.6, "centre_eV": -4.45, "lower_mark_eV": -10.2, "upper_mark_eV": -1.3}}, "states_at_the_fermi_level_per_eV_per_atom": 0.047, "mean_states_per_eV_per_atom_in_ranges_from_the_fermi_level": {"−1.5 to 0 eV": 0.24, "−0.3 to 0 eV": 0.021, "0 to 0.3 eV": 0.21, "0 to 1.5 eV": 0.16}, "shares_at_the_fermi_level_percent": {"Co 3d": 68, "B 2p": 21, "Ca 3d": 8, "the rest": 3}, "states_at_the_fermi_level_per_eV_per_atom_of_its_element": {"Ca 3d": 0.024, "Co 3d": 0.42, "B 2p": 0.013}}, "ground_state": {"method": "r²SCAN", "program": "our DFT code", "energy_above_hull_meV_per_atom": 19, "magnetic_order": "antiferromagnetic"}, "notes_on_the_results": {"notes": ["Averaged over about 0.1 eV, the curve that gives the ranges' means has 0.115 at its own Fermi level, so the figures at the Fermi level depend much on how the states are smeared and sampled.", "Within 1.5 eV of the Fermi level the density of states, per eV and atom and averaged over about 0.1 eV, is highest (0.51) at −1.25 eV. Within 1.5 eV of the Fermi level it is lowest (0.022) at −0.15 eV."]}, "run_times": {"this_property": ["Our DFT code, r²SCAN single point with density of states, 2 runs (52 atoms, 144 k-points, 600-point k-mesh for the density of states, spin-polarised): 6.6 to 6.8 min each on 16 vCPUs (AMD EPYC).", "Of these, the runs added for the analysis of the shells (methods run: r²SCAN) used 1.8 vCPU-hours.", "Of these, the runs added for the analysis of the Fermi level (methods run: r²SCAN) used 1.8 vCPU-hours.", "A calculation may also rest on runs that weren't added for it."]}}